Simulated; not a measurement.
{"formula": "HfPdPtZn", "space_group": "I-4m2", "property": "optical response and colour of a metal", "method": {"name": "r²SCAN", "program": "dft", "known_error": "In our tests on 21 metals, its reflectance near 633 nm missed the measured one by 4 percentage points in the median, but by 19 to 28 in copper, TiN and AuAl₂, and in an earlier test by 38 in VN."}, "notes": ["The spectrum is that of independent particles, without local fields or spin–orbit coupling. The free electrons' damping isn't calculated, but taken as 0.1 eV. The transitions between bands are smeared by 0.1 eV, and their lifetimes, which would smooth peaks and dips, are left out.", "A reflectance is a flat surface's at normal incidence, and the colour is that of its mirror reflection in daylight. They and ε are means over polarisations. The film is free-standing and has that mean ε, and the sunlight is AM1.5G. The sphere is far smaller than the wavelength, and a value for a range is a mean over photon energy.", "The lowest plasmon is taken as the first energy at which ε₁ rises through zero with an ε₂ under 2, or under 5 if that zero is sharp. The strongest peak of energy loss can lie far higher. Over 8 eV ε₁ often grazes zero, so the plasmon can be many eV wide, and another zero could have counted. Its energy hasn't been tested against measurement."], "values": {"unscreened_plasma_energy_of_free_electrons_eV": 2.32, "least_unscreened_plasma_energy_over_polarisations_eV": 1.33, "polarisation_of_plasmon_and_onset": "across c", "lowest_plasmon_eV": 13.44, "interband_onset_eV": null, "reflectance_percent": {"450 nm": 52, "550 nm": 51, "633 nm": 52, "650 nm": 53}, "permittivity_at_633_nm": {"ε1": 4.0, "ε2": 22}, "interband_ε2": {"0.5 eV": 60, "0.75 eV": 43, "1 eV": 35, "1.25 eV": 32, "1.5 eV": 30, "2 eV": 21, "3 eV": 15, "5 eV": 11}, "colour_CIELAB": {"L*": 77, "a*": 1, "b*": 0, "C*": 1}, "sunlight_absorbed_by_an_opaque_piece_percent": 45, "daylight_through_a_10_nm_film_percent": 21, "width_of_hyperbolic_range_eV": 0.0, "absorption_of_a_small_sphere_in_water_um2_per_um3": {"400 to 700 nm": 13, "700 to 1350 nm": 4.3}, "mean_interband_ε2_from_800_to_2500_nm": 38}, "structure": {"cell": {"a": 4.074, "c": 7.642}, "sites": [["Hf", "2a", 0, 0, 0], ["Pd", "2c", 0, 0.5, 0.25], ["Pt", "2d", 0, 0.5, 0.75], ["Zn", "2b", 0, 0, 0.5]], "relaxed_in": "r²SCAN", "starting_structure": "a calculated one from the Alexandria database"}, "ground_state": {"method": "r²SCAN", "program": "dft", "energy_above_hull_meV_per_atom": 56, "magnetic_order": "none"}, "notes_on_the_results": {"notes": ["The free electrons' plasma energy is 2.32 eV (2.7 across c and 1.3 along c). The plasmon is given for light polarised across c, where the crystal conducts best. That polarisation's ε₁ first rises through zero at 0.29 eV, but with an ε₂ of 59 that is too damped to count as a plasmon. The lowest zero that is sharp, or has little loss, is the plasmon at 13.44 eV.", "Up to 8 eV, the mean ε₂ of the transitions between bands has a local peak of 62 at 0.5 eV. For light polarised across c, the ε₂ of the transitions between bands is already over 1 at 0.3 eV, the lowest energy that is looked at, so no onset is given. A clear window, in which it stays under 1 just above the plasmon, is looked for only where the plasmon lies under 5 eV.", "At 633 nm, depending on the polarisation, it reflects 50% across c and 56% along c, a contrast of 6 points.", "The absorption of a small sphere of it in water has no strong, clear peak between 0.5 and 5 eV, but rises to 44 μm² per μm³ by 5 eV. The sphere's plasmon needs ε₁ near −3.5 and a small ε₂.", "From 4.18 eV to 5.13 eV, ε₁ is negative for one polarisation and positive for another, and that is the widest of several such stretches. But to count as hyperbolic it has to be larger in size than ε₂ in both, and no such range is 0.05 eV wide. Within that stretch it comes nearest at 4.52 eV, where ε is 1.3 + 10i across c and −1.5 + 12i along c."]}, "run_times": {"this_property": ["r²SCAN single point with independent-particle optics (4 atoms, 972 k-points, 486-point k-mesh for the optics, 73 bands, k·p interpolation between the k-points): 41 s on 4 vCPUs (AMD EPYC)."]}}